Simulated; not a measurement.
{"formula": "Pd5B2", "space_group": "C2/c", "property": "electron–phonon coupling and superconductivity", "method": {"name": "Harmonic phonons and their coupling to the electrons by linear response in r²SCAN, without spin–orbit coupling, and then the isotropic Eliashberg equations, with an assumed μ* of 0.13, the conventional value (arXiv:cond-mat/9604124), which we take at the phonons' root mean square energy", "program": "dft", "known_error": "In our tests on 39 superconductors it gave 0.3 to 5.5 times the measured transition temperature, and typically 1.3 times, on 20 its λ was typically 1.5 times the value inferred from experiment, and a few metals that hardly superconduct, or don't, got transitions of up to 12 K."}, "notes": ["The mesh of phonons stands for a supercell 12 Å wide. The electrons' smearing of 0.4 eV, with which the phonons were calculated, can hide a weak charge-density wave. For the sums over the Fermi surface, the phonons and their coupling were interpolated onto a much denser mesh.", "A transition temperature of zero means that none was found down to 0.1 K."], "caution": "Some of these results are doubtful; see the notes after them.", "values": {"electron_phonon_coupling_lambda": 0.31, "lambda_by_the_element_that_moves": {"Pd": 0.24, "B": 0.07}, "three_lowest_branches_share_of_lambda_percent": 19, "most_strongly_coupled_share_of_the_zone_that_gives_half_of_lambda_percent": 45, "superconducting_temperature_K": 0.0, "superconducting_temperature_at_other_mu_star_K": {"0.10": 0.1, "0.16": 0}, "superconducting_temperature_anisotropic_K": 0.0, "sommerfeld_coefficient_with_phonon_enhancement_mJ_per_K2_per_mol_of_formula_units": 6.4, "states_of_both_spins_at_fermi_level_per_eV_per_atom": 0.3, "plasma_energy_eV": 4.3, "root_mean_square_fermi_speed_1e6_m_per_s": 0.54, "coupling_weighted_logarithmic_mean_phonon_energy_meV": 17, "coupling_weighted_root_mean_square_phonon_energy_meV": 27, "lambda_times_mean_square_phonon_energy_meV2": 220, "phonon_energy_below_which_half_of_lambda_lies_meV": 14, "highest_phonon_energy_meV": 68}, "structure": {"cell": {"a": 12.866, "b": 4.96, "c": 5.492, "beta": 97.11}, "sites": [["Pd", "4e", 0, 0.0689, 0.25], ["Pd", "8f", 0.0962, 0.4089, 0.9193], ["Pd", "8f", 0.2121, 0.0708, 0.3149], ["B", "8f", 0.1144, 0.2014, 0.5782]], "relaxed_in": "r²SCAN", "starting_structure": "a measured one from the Crystallography Open Database"}, "ground_state": {"method": "r²SCAN", "program": "dft", "energy_above_hull_meV_per_atom": 8, "magnetic_order": "none"}, "notes_on_the_results": {"notes": ["With an eighth of the points on the mesh for the Fermi surface, λ comes out 3% higher. The full mesh's density of states is within 3% of the converged one. The phonons' own mesh wasn't refined. The phonons were calculated directly at none of the wavevectors that would double the primitive cell, so an instability there could be missed."]}, "run_times": {"this_property": ["r²SCAN single point, 2 runs (14 atoms): 8 s (50 k-points) and 34 s (540 k-points) on 4 vCPUs.", "r²SCAN relaxation (14 atoms, 240 k-points, 3 steps): 11 s on 16 vCPUs (AMD EPYC).", "r²SCAN DFPT electron–phonon coupling with its ground state, Boltzmann resistivity and Eliashberg equations (14 atoms, 243 k-points, 9-point q-mesh, 4,608-point fine k- and q-mesh): 5.1 h on 60 vCPUs (Intel Xeon).", "Together these used 307 vCPU-hours."]}}